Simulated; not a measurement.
{"formula": "MoS2", "space_group": "R3m", "property": "point defect", "of": {"defect": "Ta on Mo's site"}, "method": {"name": "r²SCAN+rVV10 supercell at one k-point, searched from several starting structures in PBEsol, corrected for its size, and set against HSE06's band edges, with the energies of the states that are stable or nearly so from a larger supercell of 96 atoms", "program": "VASP 6.6.1, with our DFT code for the band edges and the permittivity, and pydefect 0.10.1 for the correction", "known_error": "Twenty-four acceptors' levels were 0.26 eV from measured ones on average, and mostly too deep; formation energies were 0.5 eV off for Schottky and Frenkel pairs, nearly all in halides, and a like calculation of neutral oxygen vacancies was 0.8 eV off; those tests had no larger supercell, with which 21 acceptors' error fell from 0.22 to 0.16 eV."}, "notes": ["Charges from +1 to −1 were calculated, in a supercell of 48 atoms whose images lie 9.6 Å apart. There, at one mean-value k-point, away from Γ, VASP relaxed ten defect structures with PBEsol, and then, with r²SCAN+rVV10, the best at each charge that the defect held. A relaxation stops, often at its first step in the second functional, once it is predicted to gain under 4 meV more in the first or 8 meV in the second, and that gain is counted. One that runs out of steps may have up to 50 meV left. The size correction (after Kumagai and Oba) uses a static permittivity of 5.9 to 15.0 by axis.", "Where Ta has a partly filled d or f shell, its levels are less sure, since r²SCAN misplaces such a shell.", "Only the nearest neighbours are listed, so longer bonds may be left out."], "caution": "Some of these results are doubtful; see the notes after them.", "values": {"host_band_gap_eV": 1.42, "stable_charges": [0, -1], "transition_levels": [{"charges": "0/-1", "above_valence_band_eV": 0.08, "below_conduction_band_eV": 1.34, "kind": "shallow acceptor"}], "formation_energy_with_fermi_level_at_valence_band_top_eV": {"0": 0.17, "-1": 0.25}, "formation_energy_with_fermi_level_in_mid_gap_eV": -0.46, "growth_for_these_energies": {"favours_the_defect": "most", "chemical_potentials_from_elements_at_0_K_eV": {"Ta": -3.19, "Mo": -2.53}, "in_equilibrium_with": ["solid Ta₄MoS₁₀ from the Materials Project"]}}, "structure": {"cell": {"a": 3.175, "c": 18.582}, "sites": [["Mo", "3a", 0, 0, 0], ["S", "3a", 0, 0, 0.2497], ["S", "3a", 0, 0, 0.417]], "relaxed_in": "r²SCAN+rVV10", "starting_structure": "a measured one from the Crystallography Open Database"}, "ground_state": {"method": "r²SCAN+rVV10", "program": "our DFT code", "energy_above_hull_meV_per_atom": 0, "magnetic_order": "none"}, "notes_on_the_results": {"notes": ["Aligned by the mean electrostatic potential, HSE06's valence-band top lies 0.28 eV below r²SCAN+rVV10's, and its conduction-band bottom 0.10 eV above r²SCAN+rVV10's, whose gap is 1.04 eV with the supercell's settings. Unless it is said below, a deep level stays put while those edges move, so its depth changes by that edge's shift.", "With r²SCAN+rVV10, VASP also relaxed the states that are stable or nearly so in a larger supercell, of 96 atoms whose images lie 12.7 Å apart, and corrected them likewise. That changed their energies by −0.16 eV at 0 and +0.09 eV at −1. The results include those changes, while the structures and any other state's energy are the first cell's. Counting from the valence-band top, the first cell alone gave (0/−1) shallow, about 0.083 eV from the valence-band top by a hydrogen-like model.", "The level (0/−1) is shallow: no deeper state of its hole was found by a search that began in PBEsol, and a hydrogen-like model with a calculated band mass of 0.74 free-electron masses binds it by roughly 0.083 eV.", "At a charge of −1, it has 6 S at 2.44 Å, where Mo had 6 S at 2.40 Å.", "With the Fermi level at the valence-band top, the formation energy is 0.97 eV at a charge of +1. By these runs that charge is never stable, and in a larger cell the defect may not keep it.", "With the Fermi level less than 1.17 eV below the conduction-band bottom its energy is below zero, so it would form until it had pushed the Fermi level back.", "The remaining notes are on the crystal's structure and ground state.", "At its size, the gap in r²SCAN+rVV10 is typically 20 to 40% too narrow, by our tests, and can be under half the real one."]}, "run_times": {"this_property": ["Our DFT code, r²SCAN single point, 2 runs (3 atoms): 2 s (196 k-points) and 3 s (722 k-points) on 4 vCPUs (AMD EPYC).", "Our DFT code, r²SCAN single point with band energies, 3 runs (3 atoms): from 6 s (196 k-points, bands at 38 k-points) to 9 s (196 k-points, bands at 151 k-points) on 4 vCPUs (AMD EPYC), summing to 23 s.", "Our DFT code, HSE06 single point with band energies (3 atoms, 432 k-points, bands at 2 k-points): 18 s on 16 vCPUs (AMD EPYC).", "Our DFT code, r²SCAN DFPT Γ-point phonons, permittivity and Born charges with their ground state (3 atoms, 338 k-points, further k-points of its own for the field's response): 28 s on 4 vCPUs (AMD EPYC).", "pydefect, finite-size charge corrections, 11 runs: 2 s each on 4 vCPUs, summing to 22 s.", "Its runs, timed or not, include those on the perfect crystal, and any on an element, but not those behind its hull of competing phases."]}}